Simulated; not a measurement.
{"formula": "ScSnSe3", "space_group": "Cmc2_1", "property": "optical response and colour of a metal", "method": {"name": "r²SCAN+rVV10", "program": "dft", "known_error": "In our tests on 21 metals, its reflectance near 633 nm missed the measured one by 4 percentage points in the median, but by 19 to 28 in copper, TiN and AuAl₂, and in an earlier test by 38 in VN."}, "notes": ["The spectrum is that of independent particles, without local fields or spin–orbit coupling. The free electrons' damping isn't calculated, but taken as 0.1 eV. The transitions between bands are smeared by 0.1 eV, and their lifetimes, which would smooth peaks and dips, are left out.", "A reflectance is a flat surface's at normal incidence, and the colour is that of its mirror reflection in daylight. They and ε are means over polarisations. The film is free-standing and has that mean ε, and the sunlight is AM1.5G. The sphere is far smaller than the wavelength, and a value for a range is a mean over photon energy. The dip is the lowest clear local minimum from 390 to 750 nm, and its place is only rough.", "Local fields would change ε most for light polarised perpendicular to its layers.", "The lowest plasmon is taken as the first energy at which ε₁ rises through zero with an ε₂ under 2, or under 5 if that zero is sharp. The strongest peak of energy loss can lie far higher."], "structure": {"cell": {"a": 3.895, "b": 19.248, "c": 6.895}, "sites": [["Sc", "4a", 0, 0.1676, 0], ["Sn", "4a", 0, 0.3553, 0.0091], ["Se", "4a", 0, 0.0778, 0.6941], ["Se", "4a", 0, 0.2522, 0.3225], ["Se", "4a", 0, 0.4088, 0.6537]], "relaxed_in": "r²SCAN+rVV10", "starting_structure": "a calculated one from the Alexandria database"}, "values": {"unscreened_plasma_energy_of_free_electrons_eV": 2.49, "least_unscreened_plasma_energy_over_polarisations_eV": 0.45, "polarisation_of_plasmon_and_onset": "along c", "lowest_plasmon_eV": 1.02, "interband_onset_eV": 1.57, "width_of_clear_window_above_plasmon_eV": 0.55, "reflectance_percent": {"450 nm": 33, "550 nm": 34, "633 nm": 34, "650 nm": 34}, "permittivity_at_633_nm": {"ε1": 13, "ε2": 6.1}, "dip_in_reflectance": {"wavelength_nm": 420, "reflectance_percent": 30}, "interband_ε2": {"0.5 eV": 1.6, "0.75 eV": 4.2, "1 eV": 2.5, "1.25 eV": 1.4, "1.5 eV": 1.1, "2 eV": 6.8, "3 eV": 6.3, "5 eV": 11}, "colour_CIELAB": {"L*": 65, "a*": -1, "b*": 2, "C*": 2}, "sunlight_absorbed_by_an_opaque_piece_percent": 68, "daylight_through_a_10_nm_film_percent": 44, "width_of_hyperbolic_range_eV": 0.47, "absorption_of_a_small_sphere_in_water_um2_per_um3": {"400 to 700 nm": 9.0, "700 to 1350 nm": 3.3}, "mean_interband_ε2_from_800_to_2500_nm": 2.2}, "ground_state": {"method": "r²SCAN+rVV10", "program": "dft", "energy_above_hull_meV_per_atom": 76, "magnetic_order": "none"}, "notes_on_the_results": {"notes": ["The free electrons' plasma energy is 2.49 eV (2.5 along a, 0.5 along b and 3.5 along c). The plasmon is given for light polarised along c, where the crystal conducts best. With the transitions between bands, the lowest plasmon lies at 1.02 eV, where that polarisation's ε₁ rises through zero and ε₂, with the free electrons' part, is 1.2. By axis, the lowest plasmons are: 0.78 eV along a, none under 8 eV (a zero at 5.68 eV is too damped) along b and 1.02 eV along c.", "Up to 8 eV, the mean ε₂ of the transitions between bands has local peaks of 4.3 at 0.8 eV, 8.8 at 2.5 eV, 11 at 3.6 eV and 12 at 4.9 eV. For light polarised along c, the ε₂ of the transitions between bands first reaches 1 at 1.57 eV. It stays under 1 from the plasmon up to 1.57 eV, which is a clear window of 0.55 eV.", "At 633 nm, depending on the polarisation, it reflects 32% along a, 31% along b and 39% along c, a contrast of 8 points.", "Between 0.5 and 5 eV, a small sphere of it in water absorbs with its most prominent peak at 0.91 eV, where its cross-section for each volume is 21 μm² per μm³ and ε is −3.3 + 1.7i for the polarisation that absorbs most. By 5 eV that cross-section has risen further, to 39. The sphere's plasmon needs ε₁ near −3.5 and a small ε₂.", "From 0.3 eV, the lowest energy that is looked at, to 0.77 eV the crystal is hyperbolic: ε₁ is negative for one polarisation and positive for another, and in both larger in size than ε₂. The loss matters least at 0.49 eV, where ε is −16 + 5.7i along a, 15 + 4.1i along b and −38 + 10i along c. Its upper end is set by the positive ε₁, and just beyond it ε is 12 + 13i along b."]}, "run_times": {"this_property": ["r²SCAN+rVV10 single point with independent-particle optics (10 atoms, 288 k-points, 82 empty bands): 8.5 min on 16 vCPUs (AMD EPYC)."]}}